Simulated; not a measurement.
{"formula": "Mn2F5", "space_group": "C2/c", "property": "plasma frequency and Fermi velocity", "method": {"name": "r²SCAN+U (U = 1.7 eV on Mn)", "program": "The DFT code and BoltzTraP2 26.3.1", "known_error": "In our tests on 28 metals, its plasma frequencies missed the measured ones by 13% in the median and were mostly too high, most of all in the magnets Fe and FeSn, at 1.7 and 2.6 times the measured."}, "notes": ["BoltzTraP2 interpolated the bands from 10674 irreducible k-points. The sums over the Fermi surface are at 300 K, without spin–orbit coupling. The plasma frequency is Drude's, unscreened. All electrons are taken to have one mean free path λ, which isn't calculated. Correlations that make electrons heavier are left out.", "These figures depend on the U, and this method can leave a real Mott insulator metallic.", "These are the figures of the magnetic order that is given, and can change much with that order.", "The remaining notes are on the crystal's structure and ground state.", "r²SCAN+U can choose the wrong magnetic order, or give one to a crystal that really has none."], "caution": "Some of these results are doubtful; see the notes after them.", "structure": {"cell": {"a": 12.408, "b": 4.779, "c": 5.298, "beta": 98.05}, "sites": [["Mn", "8f", 0.123, 0.2219, 0.1005], ["F", "4e", 0, 0.9697, 0.25], ["F", "8f", 0.0966, 0.4424, 0.3951], ["F", "8f", 0.2056, 0.0646, 0.833]], "relaxed_in": "r²SCAN+U (U = 1.7 eV on Mn)", "starting_structure": "a calculated one from the Materials Project"}, "values": {"plasma_frequency_eV": 0.93, "rms_fermi_velocity_1e5_m_per_s": 2.07, "resistivity_times_mean_free_path_1e-16_ohm_m2": 128, "lowest_plasma_frequency_eV": 0.06, "highest_plasma_frequency_eV": 1.58, "resistivity_times_mean_free_path_along_best_axis_1e-16_ohm_m2": 46.0, "resistivity_times_mean_free_path_along_worst_axis_1e-16_ohm_m2": null}, "ground_state": {"method": "r²SCAN+U", "program": "dft", "energy_above_hull_meV_per_atom": 47, "magnetic_order": "antiferromagnetic", "kind_of_order_is_decided_in_this_method": false}, "notes_on_the_results": {"notes": ["The plasma frequency is 1.58 eV along c, 0.34 along b and 0.06 normal to the bc plane, with a root mean square of 0.93. On their own k-mesh, these sums have 0.086 states per eV and atom at the Fermi level.", "The resistivity times λ is 46.0 × 10⁻¹⁶ Ω m² along c, 620 along b and 27000 normal to the bc plane, with a harmonic mean of 128. A product of over 999 isn't given as a value, since it is only rough, and the k-mesh's noise can make it far too low.", "A plasma frequency under 0.2 eV may be mostly the k-mesh's noise.", "Its free electrons move almost only along one direction. Such a metal often opens a gap by a Peierls distortion, which needs a larger cell or less symmetry than the relaxation allows.", "In this method it has few carriers, whose number rests on a slight overlap of the bands, so these figures are only rough.", "The remaining notes are on the crystal's structure and ground state.", "Started from a learned potential's guess instead, DFT relaxes the crystal into another form, with space group C2/c and 12.36 Å³ per atom, which is 14 meV per atom lower.", "The crystal lies 47 meV per atom above another structure of this formula, one from our own calculations in space group P-1.", "The magnetic order is undecided, since the lowest states are too close to rank with confidence.", "The crystal comes out as a metal with its U, which suits insulators: a U favours moments, and an order of charges or orbitals that would open a gap can be missed."]}, "run_times": {"this_property": ["r²SCAN+U single point with band energies, 47 runs (28 atoms, 336 k-points, spin-polarised): from 39 s (bands at 75 k-points) to 2.1 min (bands at 320 k-points) on 16 vCPUs (AMD EPYC), summing to 74 min.", "BoltzTraP2, band interpolation and Boltzmann transport, 4 runs (28 atoms, 8 bands): from 4 s (75 irreducible k-points) to 11 s (1,377 irreducible k-points) on 4 vCPUs (AMD EPYC), summing to 24 s.", "BoltzTraP2, band interpolation and Boltzmann transport, 2 runs (28 atoms, 8 bands): 43 s (3,874 irreducible k-points) and 5.9 min (10,674 irreducible k-points) on 32 vCPUs (AMD EPYC).", "Together these used 23 vCPU-hours."]}}